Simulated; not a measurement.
{"formula": "Nb3Al2C", "space_group": "P4_132", "property": "optical response and colour of a metal", "method": {"name": "r²SCAN", "program": "dft", "known_error": "In our tests on 21 metals, its reflectance near 633 nm missed the measured one by 4 percentage points in the median, but by 19 to 28 in copper, TiN and AuAl₂, and in an earlier test by 38 in VN."}, "notes": ["The spectrum is that of independent particles, without local fields or spin–orbit coupling. The free electrons' damping isn't calculated, but taken as 0.1 eV. The transitions between bands are smeared by 0.1 eV, and their lifetimes, which would smooth peaks and dips, are left out.", "A reflectance is a flat surface's at normal incidence, and the colour is that of its mirror reflection in daylight. They and ε are means over polarisations. The film is free-standing and has that mean ε, and the sunlight is AM1.5G. The sphere is far smaller than the wavelength, and a value for a range is a mean over photon energy.", "The lowest plasmon is taken as the first energy at which ε₁ rises through zero with an ε₂ under 2, or under 5 if that zero is sharp. The strongest peak of energy loss can lie far higher. Over 8 eV ε₁ often grazes zero, so the plasmon can be many eV wide, and another zero could have counted. Its energy hasn't been tested against measurement."], "structure": {"cell": {"a": 7.095}, "sites": [["Nb", "12d", 0.125, 0.2055, 0.4555], ["Al", "8c", 0.0707, 0.0707, 0.0707], ["C", "4a", 0.375, 0.375, 0.375]], "relaxed_in": "r²SCAN", "starting_structure": "a calculated one from the Materials Project"}, "values": {"unscreened_plasma_energy_of_free_electrons_eV": 2.1, "lowest_plasmon_eV": 19.12, "interband_onset_eV": null, "reflectance_percent": {"450 nm": 49, "550 nm": 53, "633 nm": 58, "650 nm": 58}, "permittivity_at_633_nm": {"ε1": 0.96, "ε2": 27}, "interband_ε2": {"0.5 eV": 92, "0.75 eV": 30, "1 eV": 28, "1.25 eV": 29, "1.5 eV": 33, "2 eV": 25, "3 eV": 17, "5 eV": 11}, "colour_CIELAB": {"L*": 78, "a*": 2, "b*": 4, "C*": 5}, "sunlight_absorbed_by_an_opaque_piece_percent": 44, "daylight_through_a_10_nm_film_percent": 20, "absorption_of_a_small_sphere_in_water_um2_per_um3": {"400 to 700 nm": 12, "700 to 1350 nm": 3.8}, "mean_interband_ε2_from_800_to_2500_nm": 36}, "ground_state": {"method": "r²SCAN", "program": "dft", "energy_above_hull_meV_per_atom": 0, "magnetic_order": "none"}, "notes_on_the_results": {"notes": ["The mean ε₁ first rises through zero at 0.12 eV, but with an ε₂ of 268 that is too damped to count as a plasmon. The lowest zero that is sharp, or has little loss, is the plasmon at 19.12 eV.", "The mean ε₂ of the transitions between bands is already over 1 at 0.3 eV, the lowest energy that is looked at, so no onset is given. A clear window, in which it stays under 1 just above the plasmon, is looked for only where the plasmon lies under 5 eV.", "The absorption of a small sphere of it in water has no strong, clear peak between 0.5 and 5 eV, but rises to 43 μm² per μm³ by 5 eV. The sphere's plasmon needs ε₁ near −3.5 and a small ε₂."]}, "run_times": {"this_property": ["r²SCAN single point with independent-particle optics (24 atoms, 256 k-points, 169 empty bands): 39 min on 4 vCPUs (Intel Xeon)."]}}